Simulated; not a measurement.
{"formula": "Lu2WO6", "space_group": "P2/c", "property": "Raman spectrum", "method": {"name": "harmonic modes at Γ, from force constants, Born charges and Raman tensors by perturbation theory in r²SCAN, with Placzek's formula for a powder's areas at 532 nm and 300 K, off resonance", "program": "The DFT code, with our own scripts for the modes, their symmetries and their areas", "known_error": "In our tests on 40 insulators, half of 110 measured Raman lines were met within 1.4%, and nine in ten within 7%; the line of largest area was the one that is measured strongest in 8 of 10 crystals (whose spectra we took from memory), and no efficiency was set against a measured one."}, "notes": ["Strongest means of largest area. Widths aren't calculated, and a narrow line may stand taller.", "Only a few kinds of bond are examined in naming a mode's motion, so it may also stretch others.", "The values leave out spin–orbit coupling.", "The remaining notes are on the crystal's structure and ground state.", "In a wide-gap oxide of Ti, V, Nb, Ta, Mo or W, the gap in r²SCAN is typically 0 to 15% below the measured edge of absorption, by our tests.", "With spin–orbit coupling a gap in r²SCAN is usually too narrow, so it needn't be nearer the real one than the gap without."], "caution": "The crystal's structure or ground state is in some doubt; see the notes after the results.", "values": {"lines_allowed_by_symmetry": 54, "strongest_line_cm-1": 840, "strongest_line_percent_of_area": 43, "strongest_line_efficiency_1e-9_per_cm_per_sr": 470, "total_efficiency_1e-9_per_cm_per_sr": 1100, "lines": [{"frequency_cm-1": 67, "symmetry": "Bg", "area_percent_of_strongest": "<1", "kinetic_energy_and_motion": "Lu 67%, W 26%"}, {"frequency_cm-1": 73, "symmetry": "Ag", "area_percent_of_strongest": 4, "kinetic_energy_and_motion": "Lu 61%, W 26%"}, {"frequency_cm-1": 86, "symmetry": "Bg", "area_percent_of_strongest": "<1", "kinetic_energy_and_motion": "Lu 75%, W 16%"}, {"frequency_cm-1": 89, "symmetry": "Ag", "area_percent_of_strongest": 4, "kinetic_energy_and_motion": "Lu 61%, W 31%"}, {"frequency_cm-1": 100, "symmetry": "Ag", "area_percent_of_strongest": 2, "kinetic_energy_and_motion": "Lu 68%, W 26%"}, {"frequency_cm-1": 102, "symmetry": "Bg", "area_percent_of_strongest": "<1", "kinetic_energy_and_motion": "Lu 81%, W 16%"}, {"frequency_cm-1": 109, "symmetry": "Bg", "area_percent_of_strongest": 1, "kinetic_energy_and_motion": "Lu 87%"}, {"frequency_cm-1": 113, "symmetry": "Ag", "area_percent_of_strongest": 1, "kinetic_energy_and_motion": "Lu 78%, W 18%"}, {"frequency_cm-1": 113, "symmetry": "Bg", "area_percent_of_strongest": "<1", "kinetic_energy_and_motion": "Lu 86%"}, {"frequency_cm-1": 119, "symmetry": "Bg", "area_percent_of_strongest": "<1", "kinetic_energy_and_motion": "Lu 79%"}, {"frequency_cm-1": 130, "symmetry": "Ag", "area_percent_of_strongest": 3, "kinetic_energy_and_motion": "Lu 88%"}, {"frequency_cm-1": 146, "symmetry": "Bg", "area_percent_of_strongest": "<1", "kinetic_energy_and_motion": "Lu 55%, W 34%"}, {"frequency_cm-1": 163, "symmetry": "Bg", "area_percent_of_strongest": "<1", "kinetic_energy_and_motion": "W 53%, Lu 28%, O 19%; shifts WO₆ groups"}, {"frequency_cm-1": 164, "symmetry": "Ag", "area_percent_of_strongest": 1, "kinetic_energy_and_motion": "W 48%, O 27%, Lu 25%; shifts WO₆ groups"}, {"frequency_cm-1": 171, "symmetry": "Ag", "area_percent_of_strongest": 3, "kinetic_energy_and_motion": "Lu 37%, W 32%, O 31%"}, {"frequency_cm-1": 179, "symmetry": "Bg", "area_percent_of_strongest": "<1", "kinetic_energy_and_motion": "Lu 45%, W 35%, O 21%"}, {"frequency_cm-1": 190, "symmetry": "Ag", "area_percent_of_strongest": 2, "kinetic_energy_and_motion": "Lu 41%, W 35%, O 24%"}, {"frequency_cm-1": 194, "symmetry": "Bg", "area_percent_of_strongest": 1, "kinetic_energy_and_motion": "Lu 67%, W 25%"}, {"frequency_cm-1": 232, "symmetry": "Ag", "area_percent_of_strongest": 3, "kinetic_energy_and_motion": "O 87%"}, {"frequency_cm-1": 241, "symmetry": "Bg", "area_percent_of_strongest": 3, "kinetic_energy_and_motion": "O 92%; turns WO₆ groups"}, {"frequency_cm-1": 264, "symmetry": "Ag", "area_percent_of_strongest": 2, "kinetic_energy_and_motion": "O 74%"}, {"frequency_cm-1": 269, "symmetry": "Bg", "area_percent_of_strongest": "<1", "kinetic_energy_and_motion": "O 93%; bends WO₆ groups"}, {"frequency_cm-1": 278, "symmetry": "Ag", "area_percent_of_strongest": 13, "kinetic_energy_and_motion": "O 96%; bends WO₆ groups"}, {"frequency_cm-1": 287, "symmetry": "Bg", "area_percent_of_strongest": "<1", "kinetic_energy_and_motion": "O 93%; bends WO₆ groups"}, {"frequency_cm-1": 288, "symmetry": "Ag", "area_percent_of_strongest": 3, "kinetic_energy_and_motion": "O 74%, W 18%"}, {"frequency_cm-1": 314, "symmetry": "Bg", "area_percent_of_strongest": 4, "kinetic_energy_and_motion": "O 88%; turns WO₆ groups"}, {"frequency_cm-1": 339, "symmetry": "Ag", "area_percent_of_strongest": 7, "kinetic_energy_and_motion": "O 99%; bends WO₆ groups"}, {"frequency_cm-1": 349, "symmetry": "Bg", "area_percent_of_strongest": 1, "kinetic_energy_and_motion": "O 97%; stretches Lu–O"}, {"frequency_cm-1": 361, "symmetry": "Bg", "area_percent_of_strongest": "<1", "kinetic_energy_and_motion": "O 87%; bends WO₆ groups"}, {"frequency_cm-1": 370, "symmetry": "Ag", "area_percent_of_strongest": 5, "kinetic_energy_and_motion": "O 96%; bends WO₆ groups"}, {"frequency_cm-1": 376, "symmetry": "Bg", "area_percent_of_strongest": 1, "kinetic_energy_and_motion": "O 97%; bends WO₆ groups"}, {"frequency_cm-1": 410, "symmetry": "Ag", "area_percent_of_strongest": 2, "kinetic_energy_and_motion": "O 97%"}, {"frequency_cm-1": 424, "symmetry": "Bg", "area_percent_of_strongest": 1, "kinetic_energy_and_motion": "O 88%; bends WO₆ groups"}, {"frequency_cm-1": 432, "symmetry": "Ag", "area_percent_of_strongest": 8, "kinetic_energy_and_motion": "O 98%; bends WO₆ groups"}, {"frequency_cm-1": 447, "symmetry": "Ag", "area_percent_of_strongest": 2, "kinetic_energy_and_motion": "O 91%; bends WO₆ groups"}, {"frequency_cm-1": 450, "symmetry": "Bg", "area_percent_of_strongest": 3, "kinetic_energy_and_motion": "O 99%; bends WO₆ groups"}, {"frequency_cm-1": 464, "symmetry": "Bg", "area_percent_of_strongest": 1, "kinetic_energy_and_motion": "O 95%; bends WO₆ groups"}, {"frequency_cm-1": 473, "symmetry": "Ag", "area_percent_of_strongest": "<1", "kinetic_energy_and_motion": "O 92%; bends WO₆ groups"}, {"frequency_cm-1": 503, "symmetry": "Bg", "area_percent_of_strongest": 1, "kinetic_energy_and_motion": "O 98%; bends WO₆ groups"}, {"frequency_cm-1": 506, "symmetry": "Ag", "area_percent_of_strongest": 2, "kinetic_energy_and_motion": "O 98%; bends WO₆ groups"}, {"frequency_cm-1": 526, "symmetry": "Ag", "area_percent_of_strongest": 2, "kinetic_energy_and_motion": "O 99%; bends WO₆ groups"}, {"frequency_cm-1": 527, "symmetry": "Bg", "area_percent_of_strongest": 7, "kinetic_energy_and_motion": "O 99%; bends WO₆ groups"}, {"frequency_cm-1": 563, "symmetry": "Ag", "area_percent_of_strongest": 4, "kinetic_energy_and_motion": "O 98%; stretches W–O antisymmetrically"}, {"frequency_cm-1": 576, "symmetry": "Bg", "area_percent_of_strongest": 1, "kinetic_energy_and_motion": "O 100%; bends WO₆ groups"}, {"frequency_cm-1": 598, "symmetry": "Ag", "area_percent_of_strongest": 4, "kinetic_energy_and_motion": "O 98%; stretches Lu–O"}, {"frequency_cm-1": 606, "symmetry": "Bg", "area_percent_of_strongest": 5, "kinetic_energy_and_motion": "O 97%; bends WO₆ groups"}, {"frequency_cm-1": 630, "symmetry": "Ag", "area_percent_of_strongest": 5, "kinetic_energy_and_motion": "O 98%; bends WO₆ groups"}, {"frequency_cm-1": 644, "symmetry": "Bg", "area_percent_of_strongest": 1, "kinetic_energy_and_motion": "O 97%; stretches W–O antisymmetrically"}, {"frequency_cm-1": 673, "symmetry": "Bg", "area_percent_of_strongest": 3, "kinetic_energy_and_motion": "O 93%; stretches W–O antisymmetrically"}, {"frequency_cm-1": 677, "symmetry": "Ag", "area_percent_of_strongest": 2, "kinetic_energy_and_motion": "O 98%; stretches W–O antisymmetrically"}, {"frequency_cm-1": 701, "symmetry": "Bg", "area_percent_of_strongest": 5, "kinetic_energy_and_motion": "O 95%; stretches W–O antisymmetrically"}, {"frequency_cm-1": 717, "symmetry": "Ag", "area_percent_of_strongest": 2, "kinetic_energy_and_motion": "O 93%; stretches W–O antisymmetrically"}, {"frequency_cm-1": 838, "symmetry": "Bg", "area_percent_of_strongest": "<1", "kinetic_energy_and_motion": "O 99%; stretches W–O"}, {"frequency_cm-1": 840, "symmetry": "Ag", "area_percent_of_strongest": 100, "kinetic_energy_and_motion": "O 99%; stretches W–O symmetrically"}], "optical_modes_by_where_symmetry_allows_them": {"Raman": "26Ag + 28Bg", "infrared": "25Au + 26Bu"}, "mean_electronic_permittivity": 4.66}, "structure": {"cell": {"a": 7.536, "b": 5.258, "c": 11.195, "beta": 104.74}, "sites": [["Lu", "2e", 0, 0.1833, 0.25], ["Lu", "2f", 0.5, 0.2395, 0.25], ["Lu", "4g", 0.2963, 0.3167, 0.9213], ["W", "4g", 0.2213, 0.2438, 0.6132], ["O", "4g", 0.012, 0.142, 0.8863], ["O", "4g", 0.1326, 0.3466, 0.4499], ["O", "4g", 0.2105, 0.4827, 0.2291], ["O", "4g", 0.2894, 0.036, 0.7744], ["O", "4g", 0.3476, 0.0332, 0.0696], ["O", "4g", 0.4396, 0.4588, 0.604]], "relaxed_in": "r²SCAN", "starting_structure": "a measured one from the Crystallography Open Database"}, "ground_state": {"method": "r²SCAN", "program": "dft", "energy_above_hull_meV_per_atom": 0, "magnetic_order": "none"}, "notes_on_the_results": {"notes": ["In the vibration at 840 cm⁻¹, with the largest move of an atom taken as 0.1 Å, the first-order changes of length include +0.04 to +0.10 Å for W–O (1.84 to 2.06 Å long, and changing most at 1.84) and −0.08 to 0.00 Å for Lu–O (2.19 to 2.49 Å long, and changing most at 2.27).", "For the three strongest lines, the sites with at least 15% of the kinetic energy are: O1 (36%), O2 (22%) and O5 (17%) in the Ag line at 840 cm⁻¹; O1 (35%) and O3 (23%) in the Ag line at 278 cm⁻¹; O6 (27%) and O5 (25%) in the Ag line at 432 cm⁻¹. An element's sites are numbered in the structure's order.", "A separate calculation of its harmonic spectrum, by frozen waves, found no imaginary mode at its own wavevectors.", "The remaining notes are on the crystal's structure and ground state.", "Learned potentials relaxed some other structures of this formula and put them higher, and DFT didn't calculate them, so one may still be lower.", "The ground state's band edges weren't searched for again with spin–orbit coupling, so its gap with that may be too wide."]}, "run_times": {"this_property": ["r²SCAN DFPT Γ-point phonons, permittivity and Born charges with their ground state (36 atoms, 24 k-points, further k-points of its own for the field's response): 1.8 min on 16 vCPUs (AMD EPYC).", "r²SCAN DFPT Raman tensors and χ⁽²⁾ with their ground state (36 atoms, 12 k-points, 24-point k-mesh for the density and further k-points of its own for the field's response): 7.0 min on 16 vCPUs (AMD EPYC).", "Together these used 2.3 vCPU-hours."]}}